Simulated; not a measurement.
{"formula": "Sr2ScGaO5", "space_group": "Ima2", "property": "surface energy and band edges", "of": {"face": "(0 1 1)", "terminations": ["2 O, with Ga at 0.19 Å beneath it as cut", "Sr4O3, with O at 1.28 Å beneath it as cut"]}, "method": {"name": "r²SCAN on a slab", "program": "dft"}, "notes": ["The cut breaks 16.1 Sr–O (2.50 to 2.75 Å), 3.2 Sc–O (2.07 Å) and 1.6 Ga–O (1.89 Å) bonds per nm², for the two new faces together.", "The slab's two sides differ, so its energy and stress are their means, and any pair of numbers is in the order of the terminations.", "The slab is bare and stoichiometric. A learned potential (PET-OMat) chose its cut.", "The remaining notes are on the crystal's structure and ground state.", "The gap in r²SCAN is typically 20 to 30% too narrow, by our tests."], "caution": "Some of these results are doubtful; see the notes after them.", "structure": {"cell": {"a": 15.112, "b": 5.925, "c": 5.697}, "sites": [["Sr", "8c", 0.1116, 0.0205, 0], ["Sc", "4a", 0, 0, 0.4937], ["Ga", "4b", 0.25, 0.5722, 0.0238], ["O", "4b", 0.25, 0.6592, 0.3447], ["O", "8c", 0.012, 0.7465, 0.2459], ["O", "8c", 0.1441, 0.0663, 0.4721]], "relaxed_in": "r²SCAN", "starting_structure": "a calculated one from the Materials Project", "slab": {"atoms": 90, "thickness_A": 20.5, "surface_cell": {"a": 8.22, "b": 8.6, "gamma": 118.5}}}, "values": {"mean_surface_energy_J_per_m2": null, "ionisation_energy_eV": null, "electron_affinity_eV": null}, "ground_state": {"method": "r²SCAN", "program": "dft", "energy_above_hull_meV_per_atom": 0, "magnetic_order": "none"}, "notes_on_the_results": {"notes": ["As cut, the slab has an electric field inside, from a polar cut or from charge that passes between its sides, and it wasn't relaxed. Another termination of this face needn't have one. Such a field tilts a slab's levels, and makes its energy depend on its thickness. So its figures are unreliable, and none is given as a value."], "on_the_method": {"known_error": "None applies, since it gives no value."}}, "run_times": {"this_property": ["The learned potential PET-OMat, first guess at the structure, which DFT may not use (18 atoms): 13 s on 4 vCPUs (AMD EPYC).", "The learned potential PET-OMat, screening and relaxations of candidate slabs, 6 runs (at most 128 atoms): from 2.3 min (1 face) to 5.3 min (12 faces) on 16 vCPUs, summing to 18 min.", "r²SCAN single point, 17 runs: from 13 s (36 atoms, 30 k-points) to 9.1 min (108 atoms, 35 k-points, cell with vacuum) on 16 vCPUs (AMD EPYC), summing to 33 min.", "r²SCAN single point, 6 runs (18 atoms): from 15 s (4×4×4 k-mesh) to 2.1 min (784 k-points) on 4 vCPUs, summing to 4.0 min.", "r²SCAN relaxation in a fixed cell, 2 runs (4 k-points, cell with vacuum): 54 s (72 atoms, 6 steps) and 96 s (108 atoms, 7 steps) on 16 vCPUs (AMD EPYC).", "r²SCAN single point with band energies (108 atoms, 6 k-points, bands at 17 k-points, cell with vacuum): 2.9 min on 16 vCPUs (AMD EPYC).", "r²SCAN single point with band energies, 2 runs (18 atoms, 32 k-points, bands at 1 k-point): 21 to 22 s each on 4 vCPUs (Intel Xeon).", "HSE06 single point (18 atoms, 32 k-points): 29 s on 16 vCPUs (AMD EPYC).", "HSE06 single point (72 atoms, 4 k-points, cell with vacuum): 52 min on 16 vCPUs (AMD EPYC).", "Together these used 29 vCPU-hours.", "These runs were for 6 cuts of its faces together."]}}